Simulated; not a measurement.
{"formula": "NbVCP", "space_group": "P6_3mc", "property": "optical response and colour of a metal", "method": {"name": "r²SCAN", "program": "dft", "known_error": "In our tests on 21 metals, its reflectance near 633 nm missed the measured one by 4 percentage points in the median, but by 19 to 28 in copper, TiN and AuAl₂, and in an earlier test by 38 in VN."}, "notes": ["The spectrum is that of independent particles, without local fields or spin–orbit coupling. The free electrons' damping isn't calculated, but taken as 0.1 eV. The transitions between bands are smeared by 0.1 eV, and their lifetimes, which would smooth peaks and dips, are left out.", "A reflectance is a flat surface's at normal incidence, and the colour is that of its mirror reflection in daylight. They and ε are means over polarisations. The film is free-standing and has that mean ε, and the sunlight is AM1.5G. The sphere is far smaller than the wavelength, and a value for a range is a mean over photon energy.", "The lowest plasmon is taken as the first energy at which ε₁ rises through zero with an ε₂ under 2, or under 5 if that zero is sharp. The strongest peak of energy loss can lie far higher. Over 8 eV ε₁ often grazes zero, so the plasmon can be many eV wide, and another zero could have counted. Its energy hasn't been tested against measurement."], "structure": {"cell": {"a": 3.199, "c": 11.154}, "sites": [["Nb", "2b", "1/3", "2/3", 0], ["V", "2b", "1/3", "2/3", 0.3017], ["C", "2a", 0, 0, 0.3906], ["P", "2b", "1/3", "2/3", 0.6582]], "relaxed_in": "r²SCAN", "starting_structure": "a calculated one from the Open Quantum Materials Database"}, "values": {"unscreened_plasma_energy_of_free_electrons_eV": 4.27, "least_unscreened_plasma_energy_over_polarisations_eV": 4.13, "polarisation_of_plasmon_and_onset": "none, as they are those of the mean ε", "lowest_plasmon_eV": 22.11, "interband_onset_eV": null, "reflectance_percent": {"450 nm": 48, "550 nm": 50, "633 nm": 53, "650 nm": 54}, "permittivity_at_633_nm": {"ε1": 0.59, "ε2": 20}, "interband_ε2": {"0.5 eV": 53, "0.75 eV": 45, "1 eV": 41, "1.25 eV": 33, "1.5 eV": 26, "2 eV": 19, "3 eV": 14, "5 eV": 10}, "colour_CIELAB": {"L*": 76, "a*": 1, "b*": 2, "C*": 3}, "sunlight_absorbed_by_an_opaque_piece_percent": 44, "daylight_through_a_10_nm_film_percent": 24, "width_of_hyperbolic_range_eV": 0.0, "absorption_of_a_small_sphere_in_water_um2_per_um3": {"400 to 700 nm": 13, "700 to 1350 nm": 5.1}, "mean_interband_ε2_from_800_to_2500_nm": 40}, "ground_state": {"method": "r²SCAN", "program": "dft", "energy_above_hull_meV_per_atom": 49, "magnetic_order": "none"}, "notes_on_the_results": {"notes": ["The free electrons' plasma energy is 4.27 eV (4.1 across c and 4.5 along c). The mean ε₁ first rises through zero at 0.88 eV, but with an ε₂ of 45 that is too damped to count as a plasmon. The lowest zero that is sharp, or has little loss, is the plasmon at 22.11 eV.", "Up to 8 eV, the mean ε₂ of the transitions between bands has local peaks of 57 at 0.6 eV and 18 at 3.8 eV. It is already over 1 at 0.3 eV, the lowest energy that is looked at, so no onset is given. A clear window, in which it stays under 1 just above the plasmon, is looked for only where the plasmon lies under 5 eV.", "At 633 nm, by axis, ε is 4.8 + 17i across c and −7.7 + 26i along c. Depending on the polarisation, it reflects 48% across c and 64% along c, a contrast of 16 points.", "The absorption of a small sphere of it in water has no strong, clear peak between 0.5 and 5 eV, but rises to 46 μm² per μm³ by 5 eV. The sphere's plasmon needs ε₁ near −3.5 and a small ε₂.", "From 1.40 eV to 3.53 eV, ε₁ is negative for one polarisation and positive for another, and that is the widest of several such stretches. But to count as hyperbolic it has to be larger in size than ε₂ in both, and no such range is 0.05 eV wide. Within that stretch it comes nearest at 1.99 eV, where ε is 5.0 + 17i across c and −7.3 + 25i along c."]}, "run_times": {"this_property": ["r²SCAN single point with independent-particle optics (8 atoms, 784 k-points, 91 bands, k·p interpolation between the k-points): 85 s on 4 vCPUs (AMD EPYC)."]}}